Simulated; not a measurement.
{"formula": "Ba4Sr", "space_group": "I4/m", "property": "Bader charges", "method": {"name": "r²SCAN, with Bader's analysis of the density", "program": "our DFT code", "known_error": "In our tests on over 100 crystals, our DFT code's and VASP's mean charges of an element differed by 0.01 e in the median, and by about 0.3 e at most, in perchlorates, where our DFT code's match a calculation with all the electrons."}, "notes": ["A Bader charge is not an oxidation state: in a salt it's usually smaller, and in an alloy it also counts how the atoms share the space.", "Our own script averages the atoms' charges, and gives any maximum of the density on a bond between two like atoms of a non-metal or metalloid to those atoms."], "caution": "Some of these results are doubtful; see the notes after them.", "values": {"mean_charges_e": null}, "structure": {"cell": {"a": 9.765, "c": 6.823}, "sites": [["Ba", "8h", 0.1997, 0.3977, 0], ["Sr", "2a", 0, 0, 0]], "relaxed_in": "r²SCAN", "starting_structure": "a calculated one from the Alexandria database"}, "ground_state": {"method": "r²SCAN", "program": "our DFT code", "energy_above_hull_meV_per_atom": 22, "magnetic_order": "ferromagnetic"}, "notes_on_the_results": {"notes": ["A run for this analysis departs from the ground state's: the energy differs by over 25 meV per atom. So one of the two isn't converged, or they are in different states. For that reason its figures, which follow, don't count as the crystal's values.", "Bader charges, in e, as each element's mean: Ba +0.16 and Sr −0.65.", "The atoms' regions have mean volumes, in Å³, of: Ba 61.8 and Sr 78.2.", "The remaining notes are on the crystal's structure and ground state.", "Another structure of this formula, one from Alexandria in space group R-3m, lies 8 meV per atom below the crystal.", "DFT often gives a metal weak moments that the real one lacks, so this one's may not be real."]}, "run_times": {"this_property": ["Our DFT code, r²SCAN single point with Bader charges, 2 runs (5 atoms, 320 k-points, spin-polarised): 1.8 to 2.0 min each on 4 vCPUs."]}}